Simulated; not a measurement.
{"material": "Fm-3m ZrN(100) on C2/c Pd₅B₂(11-1)", "family": "joints between two conductors", "design": {"substrate": "Pd5B2", "film": "ZrN", "fit": 1}, "method": "One abrupt interface between two stoichiometric slabs in vacuum, at 0 K, with the film strained to the substrate. Indices are on the axes of each space group's standard setting. Each crystal was relaxed beforehand in r²SCAN+rVV10 in VASP. The learned potential PET-MAD ranked its faces and endings, and with D3 chose the arrangement, and but for magnetic metals and some other magnets set the film's thinning and inner displacements and each slab's far face, which DFT holds as they are. r²SCAN+rVV10 in our DFT code (PAW, 480 eV, dipole correction) relaxed up to 6 Å on each side of the interface, and the same atoms of each slab alone, for up to three pairs of endings. The values are those of the pair with the highest work of separation less the cost of its two cuts, which is the potential's less what the bare slabs gain in DFT.", "check_against_measurements": {"summary": "The works were compared with published values for 30 pairs. The 6 pairs of solid elements, whose values rest on estimated surface energies, were 0.27 J/m² off (root mean square), but the 24 of a metal on a carbide, nitride or boride, mostly measured as liquid drops and then raised by 28% (the median by which the solid metals' calculated surface energies exceed their liquids' measured surface tensions), were 1.3 J/m² too high on average, and their differences hardly beat predicting none (1.15 against 1.26 J/m²). The work functions of 41 faces, nearly all of elements, were 0.31 eV off, and 0.11 eV too low on average. Works between other compounds, and the distance, are unchecked. About a fifth of the library was added after this comparison: most of its magnets, ordered alloys and semimetals, every crystal of over 24 atoms, and those with Pr, Nd or a noble gas.", "properties": {"work of separation": {"bar": "missed, with an error in a change of 1.18 J/m², against a bar of 0.45 and 1.44 for predicting no change", "least_change_taken_as_resolved": "1.45 J/m²"}, "contact potential": {"bar": "missed, with an error in a change of 0.41 eV, against a bar of 0.30 and 0.82 for predicting no change", "least_change_taken_as_resolved": "0.45 eV"}}}, "warnings": ["Nothing tests how far the two crystals would react in time, or whether this interface could be grown. Other faces, endings or oxygen contents can give very different values."], "substrate": {"formula": "Pd5B2", "space_group": "C2/c", "lattice_lengths_A": [12.818, 4.963, 5.477], "face": "(11-1)", "cells_in_the_ending": 1, "outer_planes_before_relaxing": "Pd, Pd₂B at 0.5 Å, PdB at 0.9 Å, Pd₂ at 1.5 Å", "on_the_relaxed_bare_face": "each element's outermost atom lies at a depth of 0.0 Å for Pd and 0.6 Å for B", "bare_work_function_eV": 4.9}, "film": {"formula": "ZrN", "space_group": "Fm-3m", "lattice_lengths_A": [4.58, 4.58, 4.58], "face": "(100)", "cells_in_the_ending": 1, "outer_planes_before_relaxing": "ZrN, ZrN at 2.3 Å", "on_the_relaxed_bare_face": "each element's outermost atom lies at a depth of 0.0 Å for N and 0.2 Å for Zr", "note": "The lattice lengths are the unstrained crystal's, and the bare levels the strained film's.", "bare_work_function_eV": 2.18}, "fit": "9 cells of ZrN(100) on 2 of Pd₅B₂(11-1), with [01-3] along [011], in 96.0 Å² and 220 atoms; the film is strained by +2.1% and −0.4% in the plane and +0.0% along its normal", "values": {"work_of_separation_J_per_m2": 2.5, "shortest_distance_across_A": 2.15, "contact_potential_eV": -2.73}, "standard_errors": {}, "definitions": {"work_of_separation_J_per_m2": "The energy to part the interface into two relaxed slabs, with the film still strained.", "shortest_distance_across_A": "The shortest distance between an atom of the substrate and one of the film.", "contact_potential_eV": "The film's work function less the substrate's, on the bare faces that join."}, "search": ["the learned potential PET-MAD, with D3's dispersion, relaxed 32 placings, and has a work of separation of 2.41 J/m² for this one", "Pd₅B₂ ends, before relaxing and in one cell of its face, in Pd, Pd₂B at 0.5 Å, PdB at 0.9 Å, Pd₂ at 1.5 Å", "ZrN ends, before relaxing and in one cell of its face, in ZrN, ZrN at 2.3 Å"], "other_endings": [], "bonding": "shortest distance across 2.15 Å (N–Pd, the film's atom first); contacts within 1.17 times their covalent radii and 0.7 Å of both atoms' shortest: N–Pd 4.2 per nm² at 2.15–2.21 Å, Zr–Pd 14.6 per nm² at 2.66–3.42 Å, Zr–B 3.1 per nm² at 2.67–2.95 Å", "structure": {"cell_A": [[2.426, 6.981, 0.0], [-11.319, 6.981, 0.0], [0.0, 0.0, 40.32]], "symbols": "Pd Pd Pd B Pd B Pd Pd B Pd B Pd Pd Pd Pd Pd Pd B Pd B Pd Pd B Pd B Pd Pd Pd Pd Pd Pd B Pd B Pd Pd B Pd B Pd Pd Pd Pd Pd Pd B Pd B Pd Pd B Pd B Pd Pd Pd Pd Pd Pd B Pd B Pd Pd B Pd B Pd Pd Pd Pd Pd Pd B Pd B Pd Pd B Pd B Pd Pd Pd Pd Pd Pd B Pd B Pd Pd B Pd B Pd Pd Pd Pd Pd Pd B Pd B Pd Pd B Pd B Pd Pd Pd Zr N Zr N Zr N Zr N Zr N Zr N Zr N Zr N Zr N Zr N Zr N Zr N Zr N Zr N Zr N Zr N Zr N Zr N Zr N Zr N Zr N Zr N Zr N Zr N Zr N Zr N Zr N Zr N Zr N Zr N Zr N Zr N Zr N Zr N Zr N Zr N Zr N Zr N Zr N Zr N Zr N Zr N Zr N Zr N Zr N Zr N Zr N Zr N Zr N Zr N Zr N Zr N Zr N Zr N", "substrate_atoms": 112, "positions_from_the_learned_potential_A": [[-2.48, 5.5, 6.68], [0.15, 0.66, 6.94], [-0.61, 3.53, 7.16], [-3.24, 3.58, 7.31], [-0.08, 8.49, 7.3], [-1.95, 7.43, 7.53], [-2.52, 9.46, 7.79], [-4.86, 5.16, 8.09], [1.36, 7.27, 8.54], [-0.48, 6.07, 8.6], [0.42, 3.98, 8.87], [-2.48, 4.09, 9.13], [-3.0, 6.94, 9.25], [-0.41, 2.06, 9.53], [-0.68, 8.4, 10.1], [-4.96, 3.53, 10.41], [1.4, 6.49, 10.62], [-1.5, 6.47, 10.7], [-0.54, 4.46, 10.97], [-2.51, 3.23, 11.06], [-3.07, 5.3, 11.55], [-3.07, 8.09, 11.72], [0.84, 3.14, 12.21], [-1.12, 1.99, 12.26], [2.23, 6.91, 12.55], [-0.66, 6.92, 12.57], [-3.63, 2.86, 12.79], [1.42, 4.98, 13.11], [-1.31, 4.35, 13.71], [-3.13, 6.46, 14.03], [0.77, 2.4, 14.25], [-2.11, 2.41, 14.27], [1.24, 7.34, 14.56], [-0.73, 6.18, 14.61], [-1.26, 8.27, 15.08], [-3.61, 4.05, 15.35], [-4.24, 6.09, 15.74], [0.63, 4.84, 15.85], [-2.71, 9.79, 16.1], [-1.25, 2.81, 16.17], [-1.78, 5.95, 16.42], [-3.71, 7.96, 16.66], [0.57, 7.22, 17.28], [-3.6, 2.4, 17.65], [-4.26, 5.41, 17.72], [0.08, 5.32, 18.0], [0.52, 3.06, 18.21], [-1.4, 2.07, 18.23], [-1.75, 4.44, 18.63], [-1.32, 7.07, 19.34], [-2.14, 9.19, 19.44], [-0.14, 0.66, 19.57], [-3.05, 5.95, 19.33], [0.61, 5.18, 20.04], [-2.29, 2.3, 20.14], [-4.26, 4.27, 20.15], [-6.93, 12.48, 6.68], [-4.3, 7.64, 6.94], [-5.06, 10.51, 7.16], [-7.69, 10.56, 7.31], [-6.96, 8.49, 7.3], [-8.83, 7.43, 7.53], [-9.39, 9.46, 7.79], [-9.31, 12.14, 8.09], [-5.52, 7.27, 8.54], [-7.36, 6.07, 8.6], [-4.03, 10.96, 8.87], [-6.93, 11.07, 9.13], [-9.87, 6.94, 9.25], [-4.86, 9.04, 9.53], [-7.56, 8.4, 10.1], [-9.4, 10.51, 10.41], [-5.47, 6.49, 10.62], [-8.37, 6.47, 10.7], [-4.99, 11.44, 10.97], [-6.95, 10.21, 11.06], [-7.52, 12.28, 11.55], [-9.94, 8.09, 11.72], [-3.61, 10.13, 12.21], [-5.57, 8.97, 12.26], [-4.65, 6.91, 12.55], [-7.53, 6.92, 12.57], [-8.07, 9.84, 12.79], [-5.45, 4.98, 13.11], [-5.75, 11.33, 13.71], [-10.01, 6.46, 14.03], [-3.68, 9.38, 14.25], [-6.56, 9.39, 14.27], [-5.64, 7.34, 14.56], [-7.6, 6.18, 14.61], [-8.14, 8.2, 15.08], [-8.17, 10.95, 15.33], [-8.72, 12.99, 15.78], [-6.19, 4.84, 15.8], [-9.71, 9.75, 16.16], [-5.76, 9.84, 16.21], [-8.73, 5.69, 16.39], [-10.49, 7.79, 16.73], [-6.42, 7.19, 17.2], [-8.23, 9.22, 17.63], [-8.88, 12.14, 17.85], [-7.26, 5.13, 17.76], [-3.69, 10.26, 18.13], [-5.47, 8.87, 18.12], [-6.23, 10.9, 18.86], [-8.91, 6.65, 19.04], [-9.61, 8.55, 19.15], [-3.88, 7.88, 19.43], [-7.85, 12.13, 19.59], [-6.4, 5.7, 19.54], [-6.56, 8.28, 19.82], [-8.65, 10.17, 20.15], [-4.34, 4.94, 33.44], [-2.05, 4.94, 33.64], [-1.96, 9.6, 31.26], [-4.34, 4.94, 31.3], [-4.34, 4.95, 28.99], [-6.63, 4.95, 28.99], [-1.96, 9.6, 26.7], [-4.34, 4.95, 26.7], [-4.33, 4.93, 24.42], [-1.96, 9.58, 24.36], [-2.04, 9.42, 22.11], [-4.34, 4.95, 22.24], [-6.59, 7.27, 33.44], [-4.3, 7.27, 33.64], [-6.63, 4.94, 31.26], [-6.59, 7.27, 31.3], [-6.59, 7.27, 28.99], [-8.88, 7.27, 28.99], [-6.63, 4.95, 26.7], [-6.59, 7.27, 26.7], [-6.6, 7.28, 24.42], [-6.62, 4.95, 24.35], [-6.65, 4.87, 22.09], [-6.62, 7.28, 22.18], [-4.25, 9.6, 33.44], [-1.96, 9.6, 33.64], [-4.3, 7.27, 31.26], [-4.25, 9.6, 31.3], [-4.25, 9.6, 28.99], [-6.54, 9.6, 28.99], [-4.3, 7.27, 26.7], [-4.25, 9.6, 26.7], [-4.26, 9.58, 24.45], [-4.31, 7.26, 24.34], [-4.38, 7.24, 22.04], [-4.28, 9.6, 22.23], [-8.83, 9.6, 33.44], [-6.54, 9.6, 33.64], [-8.88, 7.27, 31.26], [-8.83, 9.6, 31.3], [-8.83, 9.6, 28.99], [0.19, 2.62, 28.99], [-8.88, 7.27, 26.7], [-8.83, 9.6, 26.7], [-8.84, 9.6, 24.42], [-8.87, 7.29, 24.32], [-8.85, 7.26, 21.94], [-8.86, 9.59, 22.24], [-6.5, 11.93, 33.44], [-6.63, 4.94, 33.64], [-6.54, 9.6, 31.26], [-6.5, 11.92, 31.3], [-6.5, 11.93, 28.99], [-8.79, 11.93, 28.99], [-6.54, 9.6, 26.7], [-6.5, 11.93, 26.7], [-6.49, 11.96, 24.45], [-6.55, 9.61, 24.36], [-6.52, 9.7, 22.09], [-6.45, 11.96, 22.25], [0.24, 4.94, 33.44], [-8.79, 11.93, 33.64], [0.19, 2.62, 31.26], [0.24, 4.94, 31.3], [0.24, 4.95, 28.99], [-2.05, 4.95, 28.99], [0.19, 2.62, 26.7], [0.24, 4.95, 26.7], [0.23, 4.94, 24.42], [0.19, 2.63, 24.3], [0.21, 2.61, 21.95], [0.22, 4.93, 22.22], [-11.17, 7.27, 33.44], [-8.88, 7.27, 33.64], [-8.79, 11.93, 31.26], [-11.17, 7.27, 31.3], [-11.17, 7.27, 28.99], [0.28, 7.27, 28.99], [-8.79, 11.93, 26.7], [-11.17, 7.27, 26.7], [-11.16, 7.3, 24.44], [-8.79, 11.94, 24.37], [-8.74, 12.05, 22.13], [-11.14, 7.31, 22.2], [-2.01, 7.27, 33.44], [0.29, 7.27, 33.64], [-2.05, 4.94, 31.26], [-2.01, 7.27, 31.3], [-2.01, 7.27, 28.99], [-4.3, 7.27, 28.99], [-2.05, 4.95, 26.7], [-2.01, 7.27, 26.7], [-2.02, 7.23, 24.45], [-2.05, 4.93, 24.3], [-2.05, 4.98, 21.9], [-2.02, 7.2, 22.25], [-2.1, 2.62, 33.44], [0.19, 2.62, 33.64], [0.28, 7.27, 31.26], [-2.1, 2.62, 31.3], [-2.1, 2.62, 28.99], [-1.96, 9.6, 28.99], [0.28, 7.27, 26.7], [-2.1, 2.62, 26.7], [-2.09, 2.62, 24.41], [0.29, 7.26, 24.33], [0.28, 7.24, 22.04], [-2.08, 2.61, 22.25]], "relaxed_positions_A": [[-2.48, 5.5, 6.68], [0.15, 0.66, 6.94], [-0.61, 3.53, 7.16], [-3.24, 3.58, 7.31], [-0.08, 8.49, 7.3], [-1.95, 7.43, 7.53], [-2.52, 9.46, 7.79], [-4.86, 5.16, 8.09], [1.36, 7.27, 8.54], [-0.48, 6.07, 8.6], [0.42, 3.98, 8.87], [-2.48, 4.09, 9.13], [-3.0, 6.94, 9.25], [-0.41, 2.06, 9.53], [-0.68, 8.4, 10.1], [-4.96, 3.53, 10.41], [1.4, 6.49, 10.62], [-1.5, 6.47, 10.7], [-0.54, 4.46, 10.97], [-2.51, 3.23, 11.06], [-3.07, 5.3, 11.55], [-3.07, 8.09, 11.72], [0.84, 3.14, 12.21], [-1.12, 1.99, 12.26], [2.23, 6.91, 12.55], [-0.66, 6.92, 12.57], [-3.63, 2.86, 12.79], [1.42, 4.98, 13.11], [-1.31, 4.35, 13.71], [-3.13, 6.46, 14.03], [0.77, 2.4, 14.25], [-2.11, 2.41, 14.27], [1.24, 7.34, 14.56], [-0.73, 6.18, 14.61], [-1.26, 8.26, 15.09], [-3.64, 4.04, 15.33], [-4.24, 6.07, 15.74], [0.62, 4.84, 15.86], [-2.71, 9.77, 16.12], [-1.27, 2.83, 16.16], [-1.79, 5.92, 16.42], [-3.72, 7.95, 16.64], [0.55, 7.23, 17.3], [-3.62, 2.43, 17.69], [-4.28, 5.42, 17.73], [0.03, 5.32, 18.0], [0.47, 3.06, 18.26], [-1.43, 2.08, 18.2], [-1.81, 4.48, 18.67], [-1.34, 7.11, 19.37], [-2.2, 9.19, 19.45], [-0.15, 0.58, 19.58], [-3.1, 5.98, 19.38], [0.51, 5.18, 20.07], [-2.21, 2.3, 20.13], [-4.29, 4.26, 20.15], [-6.93, 12.48, 6.68], [-4.3, 7.64, 6.94], [-5.06, 10.51, 7.16], [-7.69, 10.56, 7.31], [-6.96, 8.49, 7.3], [-8.83, 7.43, 7.53], [-9.39, 9.46, 7.79], [-9.31, 12.14, 8.09], [-5.52, 7.27, 8.54], [-7.36, 6.07, 8.6], [-4.03, 10.96, 8.87], [-6.93, 11.07, 9.13], [-9.87, 6.94, 9.25], [-4.86, 9.04, 9.53], [-7.56, 8.4, 10.1], [-9.4, 10.51, 10.41], [-5.47, 6.49, 10.62], [-8.37, 6.47, 10.7], [-4.99, 11.44, 10.97], [-6.95, 10.21, 11.06], [-7.52, 12.28, 11.55], [-9.94, 8.09, 11.72], [-3.61, 10.13, 12.21], [-5.57, 8.97, 12.26], [-4.65, 6.91, 12.55], [-7.53, 6.92, 12.57], [-8.07, 9.84, 12.79], [-5.45, 4.98, 13.11], [-5.75, 11.33, 13.71], [-10.01, 6.46, 14.03], [-3.68, 9.38, 14.25], [-6.56, 9.39, 14.27], [-5.64, 7.34, 14.56], [-7.6, 6.18, 14.61], [-8.14, 8.2, 15.09], [-8.18, 10.95, 15.33], [-8.72, 12.97, 15.79], [-6.2, 4.85, 15.8], [-9.72, 9.74, 16.17], [-5.77, 9.84, 16.2], [-8.74, 5.69, 16.39], [-10.53, 7.79, 16.72], [-6.43, 7.2, 17.23], [-8.27, 9.22, 17.65], [-8.9, 12.14, 17.87], [-7.26, 5.15, 17.75], [-3.71, 10.28, 18.12], [-5.49, 8.9, 18.11], [-6.27, 10.92, 18.81], [-8.91, 6.67, 19.04], [-9.65, 8.56, 19.17], [-3.91, 7.89, 19.41], [-7.85, 12.18, 19.61], [-6.43, 5.71, 19.56], [-6.57, 8.3, 19.84], [-8.65, 10.19, 20.15], [-4.33, 4.94, 33.45], [-2.04, 4.94, 33.65], [-1.95, 9.59, 31.27], [-4.33, 4.93, 31.31], [-4.33, 4.94, 29.0], [-6.62, 4.94, 29.0], [-1.95, 9.59, 26.71], [-4.33, 4.94, 26.71], [-4.32, 4.93, 24.43], [-1.96, 9.57, 24.37], [-2.01, 9.43, 22.11], [-4.33, 4.93, 22.25], [-6.58, 7.26, 33.45], [-4.28, 7.26, 33.65], [-6.62, 4.94, 31.27], [-6.57, 7.26, 31.31], [-6.58, 7.26, 29.0], [-8.87, 7.26, 29.0], [-6.62, 4.94, 26.71], [-6.58, 7.26, 26.71], [-6.59, 7.27, 24.42], [-6.61, 4.94, 24.36], [-6.63, 4.88, 22.08], [-6.59, 7.28, 22.19], [-4.24, 9.59, 33.45], [-1.95, 9.59, 33.65], [-4.29, 7.26, 31.27], [-4.24, 9.59, 31.31], [-4.24, 9.59, 29.0], [-6.53, 9.59, 29.0], [-4.28, 7.26, 26.71], [-4.24, 9.59, 26.71], [-4.25, 9.57, 24.46], [-4.3, 7.26, 24.34], [-4.33, 7.23, 22.01], [-4.27, 9.6, 22.26], [-8.82, 9.59, 33.45], [-6.53, 9.59, 33.65], [-8.87, 7.26, 31.27], [-8.82, 9.59, 31.31], [-8.82, 9.59, 29.0], [0.21, 2.61, 29.0], [-8.87, 7.26, 26.71], [-8.82, 9.59, 26.71], [-8.82, 9.59, 24.42], [-8.86, 7.28, 24.34], [-8.83, 7.25, 21.88], [-8.84, 9.59, 22.24], [-6.48, 11.92, 33.45], [-6.62, 4.94, 33.65], [-6.53, 9.59, 31.27], [-6.48, 11.92, 31.31], [-6.48, 11.92, 29.0], [-8.78, 11.92, 29.0], [-6.53, 9.59, 26.71], [-6.48, 11.92, 26.71], [-6.48, 11.96, 24.45], [-6.54, 9.6, 24.35], [-6.51, 9.69, 22.1], [-6.43, 11.96, 22.27], [0.25, 4.94, 33.45], [-8.77, 11.92, 33.65], [0.21, 2.61, 31.27], [0.25, 4.93, 31.31], [0.25, 4.94, 29.0], [-2.04, 4.94, 29.0], [0.21, 2.61, 26.71], [0.25, 4.94, 26.71], [0.25, 4.92, 24.43], [0.21, 2.62, 24.31], [0.23, 2.6, 21.99], [0.25, 4.93, 22.23], [-11.16, 7.26, 33.45], [-8.87, 7.26, 33.65], [-8.78, 11.92, 31.27], [-11.16, 7.26, 31.31], [-11.16, 7.26, 29.0], [0.3, 7.26, 29.0], [-8.78, 11.92, 26.71], [-11.16, 7.26, 26.71], [-11.13, 7.3, 24.45], [-8.77, 11.94, 24.37], [-8.74, 12.05, 22.12], [-11.12, 7.31, 22.23], [-1.99, 7.26, 33.45], [0.3, 7.26, 33.65], [-2.04, 4.94, 31.27], [-1.99, 7.26, 31.31], [-1.99, 7.26, 29.0], [-4.28, 7.26, 29.0], [-2.04, 4.94, 26.71], [-1.99, 7.26, 26.71], [-2.01, 7.22, 24.46], [-2.04, 4.92, 24.32], [-2.04, 4.97, 21.94], [-2.01, 7.2, 22.29], [-2.08, 2.61, 33.45], [0.21, 2.61, 33.65], [0.3, 7.26, 31.27], [-2.08, 2.61, 31.31], [-2.08, 2.61, 29.0], [-1.95, 9.59, 29.0], [0.3, 7.26, 26.71], [-2.08, 2.61, 26.71], [-2.08, 2.62, 24.42], [0.3, 7.26, 24.35], [0.29, 7.24, 22.08], [-2.08, 2.6, 22.26]], "largest_force_eV_per_A": 0.045}, "run_times": ["structure search with the learned potential PET-MAD and D3 (220 atoms): 403 s on 16 vCPUs (AMD EPYC).", "r²SCAN+rVV10 relaxation of a slab in our DFT code, 3 runs (108 to 220 atoms): 63 to 748 s each on 16 vCPUs (AMD EPYC, Intel Xeon).", "r²SCAN+rVV10 single point of a slab in our DFT code (220 atoms): 775 s on 60 vCPUs (AMD EPYC).", "r²SCAN+rVV10 single point of a slab in our DFT code, 2 runs (108 to 112 atoms): 304 to 479 s each on 16 vCPUs (Intel Xeon)."]}